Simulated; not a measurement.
{"formula": "CsMnI3", "space_group": "P6_3/mmc", "property": "band gap", "method": {"name": "HSE06, without phonons or spin–orbit coupling, but for the values that name the coupling", "program": "dft", "known_error": "We have no test on such magnets, and in our tests on 44 magnetic insulators of 3d metals HSE06 missed the measured gap by 0.7 eV on average."}, "notes": ["Whether the gap is direct is judged in the zone of the magnetic cell, which is twice as large as the crystal's primitive cell and folds its bands.", "Excitations within a partly filled d shell can absorb light far below this gap.", "That is with the moments along c, and is only an estimate, since a magnet's band edges may be other states in the two methods.", "The remaining notes are on the crystal's structure and ground state.", "r²SCAN+U+rVV10 can choose the wrong magnetic order, or give one to a crystal that really has none."], "caution": "The crystal's structure or ground state is in some doubt; see the notes after the results.", "structure": {"cell": {"a": 8.157, "c": 6.883}, "sites": [["Cs", "2c", "1/3", "2/3", 0.25], ["Mn", "2a", 0, 0, 0], ["I", "6h", 0.8341, 0.6682, 0.25]], "relaxed_in": "r²SCAN+U+rVV10 (U = 1.7 eV on Mn)", "starting_structure": "a measured one from the Crystallography Open Database"}, "values": {"band_gap_eV": 3.87, "gap_type": "indirect, but nearly direct", "least_direct_gap_eV": 3.89, "band_gap_with_spin_orbit_eV": 3.69, "sizes_of_the_largest_moments_within_atomic_spheres_μB": {"Mn": 4.6}}, "measured": ["Measured: ordered moment 3.7 μB (powder, for Mn, neutron diffraction)."], "ground_state": {"method": "r²SCAN+U+rVV10", "program": "dft", "energy_above_hull_meV_per_atom": 0, "band_gap_eV": 3.3, "band_gap_with_spin_orbit_eV": 3.12, "magnetic_order": "antiferromagnetic"}, "notes_on_the_results": {"notes": ["The gap with spin–orbit coupling is HSE06's, less the 0.18 eV that the coupling takes from the gap in r²SCAN+U+rVV10 on this structure.", "The remaining notes are on the crystal's structure and ground state.", "The ground state's band edges weren't searched for again with spin–orbit coupling, so its gap with that may be too wide."]}, "run_times": {"this_property": ["HSE06 single point with band energies (20 atoms, 8 k-points, bands at 6 k-points, spin-polarised): 53 s on 32 vCPUs (AMD EPYC)."]}}